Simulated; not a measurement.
{"material": "Li5Tl2", "space_group": "R-3m (166)", "method": "Plane-wave PAW DFT in our DFT code, on a perfect, fully ordered crystal, which may really be disordered, or stable only at another pressure or temperature. The main method, r²SCAN, relaxed it at 0 K within its space group, and searched its primitive cell for a lower electronic or magnetic state. Its Fermi surface is in r²SCAN, PBEsol, LAK (the meta-GGA of Lebeda, Aschebrock and Kümmel), HSE06 and r²SCAN with spin–orbit coupling, all from that structure and any moments, with no further search. Spin–orbit coupling is left out unless it's named. The interpolated bands were cut into sheets at a row of energies, for a thermal mean at 295 K, and Chambers's formula was summed over the electrons' semiclassical orbits on them, without magnetic breakdown. Except in any section on phonons, the scattering isn't calculated. Every state is assumed to have either the same mean free path λ or the same relaxation time, whose size then cancels from the weak-field Hall coefficient.", "definitions": "The Hall tensor R is that of E = (R B) × J, and is negative for electrons. Its mean is a third of its trace. The Hall density is 1/|eR|, from that mean, and counts the carriers only for a single round pocket. ρλ is the resistivity times an equal path, and its mean is that of the mean conductivity. The Hall mobility is the size of the mean R over the mean resistivity, so in an anisotropic metal it mixes directions. It's left out where the anisotropy is extreme, or puts it above the mobility for every choice of axes. The ballistic conductance is per area of the named plane. x lies along a, y in the plane of a and b, and z at right angles to both.", "tests": "Our tests, as shares of a Hall tensor's largest component (or of 0.5e-10 m³/C, if that is more), for assumed scattering: in the main method, finer meshes and sheets moved about 4,000 metals' tensors at 0 K by a median 0.3%, about one in 100 by over 10%, and the worst by 56%. Our own sum over the triangles stands in for the orbits where the usual sheets failed, where ρλ differs over tenfold between directions, or where the tensors at 0 and 295 K lie very far apart. In PBEsol, VASP with BoltzTraP2 repeated 131 cells of up to 8 atoms within a median 2.5% for equal paths and 5% for equal times, though a tenth were over about 20% off, and the worst 73%. The finer settings moved the mean transverse magnetoresistance at 100 T nm by a median 0.3% of itself and up to 20%, where it's over 0.001%. HSE06's k-mesh is twice as coarse as the others', and neither it nor the phonons' meshes were tested.", "lab_check": "Our Hall coefficients missed their lab check, which was fixed beforehand for equal paths. In 15 nonmagnetic compounds at room temperature, two of them silicides and none an aluminide, the main method's differed from the measured ones by a median 59%, with one sign wrong, and 5 of 14 elements' signs were wrong too. For equal times the compounds' differed by 57%, with no sign wrong. With the phonons' own scattering they differed by 39%, with no sign wrong, in the 14 that gave a value. Most of the measurements are of films or were read off figures, and three doubtful ones were left out. Other studies of three of our worst misses, which we looked for only afterwards, differ from those used by up to tenfold and lie nearer to ours, so these figures may overstate our errors up to twofold.", "series": ["The Li–Tl system: Hall coefficients"], "doubts": ["Some of these results are doubtful; see the notes after them."], "with_the_phonons'_scattering": "Its phonons weren't calculated, so its stability is unchecked too.", "Hall_coefficient_at_295_K_for_assumed_scattering_1e-10_m3_C": {"r²SCAN": {"equal_mean_free_paths": {"field along a": 1.06, "field along c": 1.07, "mean": 1.06}, "equal_relaxation_times": {"field along a": -0.631, "field along c": 1.88, "mean": 0.207}}, "PBEsol": {"equal_mean_free_paths": {"field along a": 1.07, "field along c": 1.08, "mean": 1.07}, "equal_relaxation_times": {"field along a": -0.4, "field along c": 1.91, "mean": 0.371}}, "LAK": {"equal_mean_free_paths": {"field along a": 1.09, "field along c": 1.06, "mean": 1.08}, "equal_relaxation_times": {"field along a": -0.415, "field along c": 1.85, "mean": 0.339}}, "HSE06": {"equal_mean_free_paths": {"field along a": 0.977, "field along c": 1.09, "mean": 1.02}, "equal_relaxation_times": {"field along a": -0.753, "field along c": 1.9, "mean": 0.131}}, "r²SCAN with spin–orbit coupling": {"equal_mean_free_paths": {"field along a": 0.126, "field along c": 1.46, "mean": 0.57}, "equal_relaxation_times": {"field along a": -1.28, "field along c": 1.85, "mean": -0.236}}}, "its_mean_for_equal_paths": {"sign": "All 5 methods with a value have it positive, though they share that assumption.", "range_across_methods_1e-10_m3_C": 0.51, "as_percent_of_their_mean_size": 53.0, "equal_times_give_the_opposite_sign_in": ["r²SCAN with spin–orbit coupling"]}, "from_that_mean": {"r²SCAN": {"sign": "as of holes", "Hall_density_1e22_per_cm3": 5.87, "Hall_density_per_atom": 1.09, "Hall_mobility_for_each_nm_of_path_cm2_V_s": 0.837}, "PBEsol": {"sign": "as of holes", "Hall_density_1e22_per_cm3": 5.81, "Hall_density_per_atom": 1.08, "Hall_mobility_for_each_nm_of_path_cm2_V_s": 0.856}, "LAK": {"sign": "as of holes", "Hall_density_1e22_per_cm3": 5.76, "Hall_density_per_atom": 1.07, "Hall_mobility_for_each_nm_of_path_cm2_V_s": 0.865}, "HSE06": {"sign": "as of holes", "Hall_density_1e22_per_cm3": 6.14, "Hall_density_per_atom": 1.14, "Hall_mobility_for_each_nm_of_path_cm2_V_s": 0.795}}, "by_band_in_r²SCAN_for_equal_paths": {"about": "The bands near the Fermi level, upwards in energy, but for those with next to no part. Two that a screw axis sticks together on a face of the zone count as one.", "bands": [{"percent_of_the_conductivity": 0.9, "part_of_the_mean_Hall_coefficient_1e-10_m3_C": 0.188}, {"percent_of_the_conductivity": 13.0, "part_of_the_mean_Hall_coefficient_1e-10_m3_C": 0.622}, {"percent_of_the_conductivity": 20.6, "part_of_the_mean_Hall_coefficient_1e-10_m3_C": 0.668}, {"percent_of_the_conductivity": 41.1, "part_of_the_mean_Hall_coefficient_1e-10_m3_C": 0.87}, {"percent_of_the_conductivity": 24.4, "part_of_the_mean_Hall_coefficient_1e-10_m3_C": -1.28}]}, "magnetoresistance": {"about": "The rise of the resistivity in a field, in % and to no finer than 0.001, for equal paths. It depends only on the field times the path. A mean is over fields and currents along x, y and z. These values have no lab check.", "transverse_mean": {"r²SCAN": {"100 T nm": 1.3, "1000 T nm": 39.0}, "PBEsol": {"100 T nm": 1.4, "1000 T nm": 39.0}, "LAK": {"100 T nm": 1.3, "1000 T nm": 39.0}, "HSE06": {"100 T nm": 1.3, "1000 T nm": 38.0}, "r²SCAN with spin–orbit coupling": {"100 T nm": 0.78, "1000 T nm": 32.0}}, "longitudinal_mean": {"r²SCAN": {"100 T nm": 0.51, "1000 T nm": 16.0}, "PBEsol": {"100 T nm": 0.52, "1000 T nm": 16.0}, "LAK": {"100 T nm": 0.52, "1000 T nm": 16.0}, "HSE06": {"100 T nm": 0.51, "1000 T nm": 16.0}, "r²SCAN with spin–orbit coupling": {"100 T nm": 0.37, "1000 T nm": 17.0}}, "in_r²SCAN_at_100_T_nm": {"field along x": {"current along x": 0.48, "current along y": 0.81, "current along z": 2.7}, "field along y": {"current along x": 0.8, "current along y": 0.5, "current along z": 2.7}, "field along z": {"current along x": 0.5, "current along y": 0.5, "current along z": 0.55}}}, "Fermi_surface": {"r²SCAN": {"rho_lambda_1e-16_ohm_m2": {"along a": 12.7, "along c": 12.7, "mean": 12.7}, "mean_speed_1e5_m_s": 8.79, "ballistic_conductance_1e15_S_m2": {"(0001)": 0.591, "(10-10)": 0.593, "(11-20)": 0.579, "(10-11)": 0.597}}, "PBEsol": {"rho_lambda_1e-16_ohm_m2": {"along a": 12.7, "along c": 12.3, "mean": 12.6}, "mean_speed_1e5_m_s": 8.34, "ballistic_conductance_1e15_S_m2": {"(0001)": 0.605, "(10-10)": 0.596, "(11-20)": 0.581, "(10-11)": 0.6}}, "LAK": {"rho_lambda_1e-16_ohm_m2": {"along a": 12.6, "along c": 12.4, "mean": 12.5}, "mean_speed_1e5_m_s": 9.19, "ballistic_conductance_1e15_S_m2": {"(0001)": 0.605, "(10-10)": 0.598, "(11-20)": 0.584, "(10-11)": 0.603}}, "HSE06": {"rho_lambda_1e-16_ohm_m2": {"along a": 12.7, "along c": 13.0, "mean": 12.8}, "mean_speed_1e5_m_s": 9.46, "ballistic_conductance_1e15_S_m2": {"(0001)": 0.584, "(10-10)": 0.592, "(11-20)": 0.578, "(10-11)": 0.595}}, "r²SCAN with spin–orbit coupling": {"rho_lambda_1e-16_ohm_m2": {"along a": 13.3, "along c": 17.0, "mean": 14.3}, "mean_speed_1e5_m_s": 7.94, "ballistic_conductance_1e15_S_m2": {"(0001)": 0.479, "(10-10)": 0.554, "(11-20)": 0.544, "(10-11)": 0.554}}}, "at_0_K": {"Hall_coefficient_1e-10_m3_C": {"r²SCAN": {"equal_mean_free_paths": {"field along a": 1.08, "field along c": 1.07, "mean": 1.08}, "equal_relaxation_times": {"field along a": -0.65, "field along c": 1.88, "mean": 0.194}}}, "largest_change_of_a_component_with_finer_meshes_and_sheets_in_r²SCAN": {"equal_mean_free_paths": {"1e-10_m3_C": 0.005, "percent_of_the_largest_component": 0.4}, "equal_relaxation_times": {"1e-10_m3_C": 0.002, "percent_of_the_largest_component": 0.1}}}, "copper_calculated_likewise": {"Hall_coefficient_at_295_K_1e-10_m3_C": {"with_the_phonons'_scattering": {"r²SCAN": -0.399, "PBEsol": -0.389, "RPBE": -0.477}, "equal_mean_free_paths": {"r²SCAN": -0.357, "PBEsol": -0.358, "LAK": -0.35, "HSE06": -0.375}, "equal_relaxation_times": {"r²SCAN": -0.452, "PBEsol": -0.453, "LAK": -0.444, "HSE06": -0.472}}, "transverse_magnetoresistance_at_100_T_nm_percent": {"r²SCAN": 0.027, "PBEsol": 0.027, "LAK": 0.027, "HSE06": 0.028}}, "structure_in_r²SCAN": {"conventional_cell": {"lengths_A": [4.696, 4.696, 20.384], "angles_deg": [90.0, 90.0, 120.0]}, "primitive_vectors_A": [[2.348, 1.3556, 6.7947], [-2.348, 1.3556, 6.7947], [0.0, -2.7113, 6.7947]], "fractional_sites": [["Li", 0.0, 0.0, 0.0], ["Li", 0.146, 0.146, 0.146], ["Li", 0.854, 0.854, 0.854], ["Li", 0.2876, 0.2876, 0.2876], ["Li", 0.7124, 0.7124, 0.7124], ["Tl", 0.4257, 0.4257, 0.4257], ["Tl", 0.5743, 0.5743, 0.5743]]}, "notes_on_the_results": {"doubts": ["For a field along at least one axis, the Hall coefficient's sign depends on the scattering."]}, "run_times": ["r²SCAN relaxation of the crystal, with a search for lower electronic states, in our DFT code (7 atoms): 95 s on 32 vCPUs (Intel Xeon).", "r²SCAN Fermi sheets at 295 K, with their orbits in a magnetic field, in our DFT code (7 atoms): 225 s on 16 vCPUs (AMD EPYC).", "r²SCAN Fermi sheets at 0 K, with their orbits in a magnetic field, in our DFT code, 2 runs (7 atoms): 25 to 66 s each on 16 vCPUs (AMD EPYC, Intel Xeon).", "PBEsol Fermi sheets at 295 K, with their orbits in a magnetic field, in our DFT code (7 atoms): 158 s on 16 vCPUs (Intel Xeon).", "LAK Fermi sheets at 295 K, with their orbits in a magnetic field, in our DFT code (7 atoms): 106 s on 16 vCPUs (AMD EPYC).", "HSE06 Fermi sheets at 295 K, with their orbits in a magnetic field, in our DFT code (7 atoms): 229 s on 16 vCPUs (Intel Xeon).", "r²SCAN with spin–orbit coupling Fermi sheets at 295 K, with their orbits in a magnetic field, in our DFT code (7 atoms): 95 s on 16 vCPUs (Intel Xeon)."]}